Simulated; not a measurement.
{"formula": "Zn3B7O13F", "space_group": "R3c", "property": "orbital make-up of the electronic states", "method": {"name": "r²SCAN, with Löwdin's projections of the states", "program": "our DFT code", "known_error": "In our tests on 61 crystals, our DFT code and VASP agreed within 0.05 eV on a centre and 1 point on a share nine times in ten, but another choice of orbitals often changes a share by 10 to 60% of itself, and typically moves a centre by 0.1 eV, or by 0.3 for an early metal's d and 0.7 for a metal's p."}, "notes": ["Our DFT code projects the states on free atoms' orbitals, made orthogonal by Löwdin's method, and our own script averages over energy, so counts and shares are approximate.", "A shell's centre is the mean energy of the middle 80% of its filled states, over all its element's atoms, and its marks are the means around their 10% and 90% points. Its count includes its share of the bonds, so a formally empty shell has one too.", "What a shell has below the lowest energy that is counted, as in the 2s bands of N, O and F, is left out, so its count can be short.", "In our tests against measurement (in arXiv:1505.05245 and arXiv:2007.11150), r²SCAN put the d states of Zn and Cd 1.6 to 3.2 eV too high.", "Energies are from the valence-band top, and states are counted down to −12 eV, or −17 for Zn 3d. A shell may have gaps between its marks, so its centre is a mean and needn't be a level. Weight in a distant band can pull a mark far out, and the centre too.", "The shares of the highest filled and the lowest empty state are means over any states that are degenerate with them. Those within 0.3 eV can differ, since a flatter band nearby can outweigh that state.", "The remaining notes are on the crystal's structure and ground state.", "The gap in r²SCAN is typically 20 to 30% too narrow, by our tests."], "caution": "Some of these results are doubtful; see the notes after them.", "structure": {"cell": {"a": 8.462, "c": 21.126}, "sites": [["Zn", "18b", 0.0554, 0.5275, 0], ["B", "6a", 0, 0, 0.111], ["B", "18b", 0.0055, 0.5025, 0.2575], ["B", "18b", 0.1026, 0.2053, 0.9791], ["O", "6a", 0, 0, 0.4965], ["O", "18b", 0.0232, 0.2223, 0.9203], ["O", "18b", 0.0246, 0.4364, 0.6956], ["O", "18b", 0.0661, 0.3733, 0.1376], ["O", "18b", 0.1625, 0.0024, 0.6129], ["F", "6a", 0, 0, 0.3033]], "relaxed_in": "r²SCAN", "starting_structure": "a guess, made by putting other elements into another crystal's structure, and relaxing or resizing it with learned potentials"}, "values": {"filled_shells": {"Zn 3d": {"electrons_per_atom": 10.0, "centre_eV": -4.06, "lower_mark_eV": -5.1, "upper_mark_eV": -2.2}, "B 2p": {"electrons_per_atom": 1.1, "centre_eV": -5.55, "lower_mark_eV": -7.8, "upper_mark_eV": -2.3}, "O 2p": {"electrons_per_atom": 5.0, "centre_eV": -3.35, "lower_mark_eV": -7.5, "upper_mark_eV": -0.4}, "F 2p": {"electrons_per_atom": 5.8, "centre_eV": -3.31, "lower_mark_eV": -5.0, "upper_mark_eV": -1.7}}, "shares_within_0.3_eV_of_the_valence_band_top_percent": {"O 2p": 93, "Zn 3d": 4, "F 2p": 1, "B 2p": 1, "the rest": 2}, "shares_within_0.3_eV_of_the_conduction_band_bottom_percent": {"O 2p": 10, "B 2p": 1, "the rest": 88}, "shares_of_the_highest_filled_state_percent": {"O 2p": 96, "Zn 3d": 1, "B 2p": 1, "the rest": 1}, "shares_of_the_lowest_empty_state_percent": {"O 2p": 8, "the rest": 91}}, "ground_state": {"method": "r²SCAN", "program": "our DFT code", "energy_above_hull_meV_per_atom": 0, "magnetic_order": "none"}, "notes_on_the_results": {"notes": ["The rest of the states lies in shells that aren't named, such as most elements' outer s, or in no orbital, as between the atoms. At the conduction-band bottom it is so large that the named shells are a poor description. Most metals' empty p shells aren't projected on, so their neighbours' counts and shares take in part of that weight."]}, "run_times": {"this_property": ["Our DFT code, r²SCAN single point with density of states (48 atoms, 4×4×4 k-mesh, 8×8×8 k-mesh for the density of states): 1.7 min on 16 vCPUs (AMD EPYC)."]}}